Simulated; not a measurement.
{"formula": "Gd2WO6", "space_group": "P2_12_12_1", "property": "a calculation that gave no result", "of": {"calculation": "a search for hops corrected by DFT", "settings": {"ion": "Gd", "by": "vacancy", "directions": 1}}, "method": {"name": "a search for hops corrected by DFT, for the crystal as relaxed in r²SCAN", "program": "UPET 0.3.1, and the DFT code"}, "notes": ["The remaining notes are on the crystal's structure and ground state.", "A real form can lie above another if it is made at high pressure or temperature. DFT can also misrank two forms, as r²SCAN puts rutile above anatase, and hcp Co above bcc.", "In a wide-gap oxide of Ti, V, Nb, Ta, Mo or W, the gap in r²SCAN is typically 0 to 15% below the measured edge of absorption, by our tests.", "r²SCAN can choose the wrong magnetic order, or give one to a crystal that really has none."], "caution": "The crystal's structure or ground state is in some doubt; see the notes after the results.", "structure": {"cell": {"a": 5.286, "b": 9.15, "c": 10.015}, "sites": [["Gd", "4a", 0.0218, 0.1037, 0.4648], ["Gd", "4a", 0.0342, 0.2194, 0.8711], ["W", "4a", 0.0405, 0.4954, 0.3482], ["O", "4a", 0.077, 0.8464, 0.0288], ["O", "4a", 0.1731, 0.9519, 0.2924], ["O", "4a", 0.1872, 0.6364, 0.8201], ["O", "4a", 0.1897, 0.6383, 0.2379], ["O", "4a", 0.226, 0.112, 0.0668], ["O", "4a", 0.2495, 0.5897, 0.492]], "relaxed_in": "r²SCAN", "starting_structure": "a calculated one from the Materials Project"}, "ground_state": {"method": "r²SCAN", "program": "dft", "energy_above_hull_meV_per_atom": 8, "magnetic_order": "antiferromagnetic", "kind_of_order_is_decided_in_this_method": false}, "notes_on_the_results": {"notes": ["No barrier is given for Gd by vacancies, since DFT didn't settle the saddle in 10 steps from the learned potential's structure. The search ran in the learned potential PET-OMat, in a supercell of 72 atoms that repeats every 10.6 Å, with the crystal's lattice held. The vacancy is made by removing Gd³⁺, against a uniform background charge. A real vacancy may take a lower charge than that. As the potential relaxes it, without DFT, the vacancy is lowest at Gd1. It is 0.40 eV higher at Gd2. Energies are counted from the vacancy's lowest form, and the potential's values, with the same correction for the cell's size, are in brackets. Those values and all of the potential's other figures below come from structures that the potential relaxed and DFT didn't. The vacancy's hops calculated in r²SCAN are one from Gd1 to Gd2, of 4.61 Å, with its saddle at 1.64 eV (1.62); one from Gd1 to Gd1, of 3.83 Å, at 1.64 eV (1.68); one from Gd1 to Gd2, of 4.21 Å, at 1.80 eV (1.80). DFT's steps broke off before they had settled the saddle at 1.80 eV, so that energy is only the last step's, and is no result. The potential's own energies, on structures that it relaxed and DFT didn't, give 1.68 eV. Taken as they stand, DFT's give a path along a at 1.64 eV, which includes −0.12 eV for the cell's size, from structures that the potential relaxed and DFT didn't. That figure comes from a run that broke down, so it is no result. For such a defect a potential can be much farther from DFT than for a simple ion in a salt. In the supercell the potential has 1.79 eV for the saddle that limits its own easiest path, and on the same structures, with no atom moved, a second potential, MACE-MPA-0, has 1.62 eV.", "The remaining notes are on the crystal's structure and ground state.", "The crystal lies 8 meV per atom above another structure of this formula, one built by analogy with a form of Sm₂WO₆, in space group P2/c.", "The magnetic order is undecided, since the lowest states are too close to rank with confidence."]}, "run_times": {"this_calculation": ["The learned potential PET-OMat, relaxations and nudged elastic bands for a vacancy's hops, then single points of the smaller cell in MACE-MPA-0 (71 atoms, at least 9 paths, minima and saddles relaxed again with 287 atoms): 25 min on 16 vCPUs (AMD EPYC).", "The learned potential PET-OMat, finite-difference Hessian to precondition DFT's steps, 4 runs (71 atoms): 34 to 50 s each on 4 vCPUs, summing to 2.5 min.", "r²SCAN single point, 2 runs (71 atoms, 1 k-point, spin-polarised, charged cell): 99 s to 1.8 min each on 4 vCPUs (AMD EPYC).", "r²SCAN single point, 17 runs (71 atoms, 1 k-point, spin-polarised, charged cell): 42 to 68 s each on 4 vCPUs (AMD EPYC), summing to 14 min.", "Together these used 8.1 vCPU-hours."]}}